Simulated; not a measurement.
{"series": "dissociative adsorption, as the reaction changes (crystal: Ge; face: (001)-2×1; cover of the other sites: none; at the two atoms of one dimer (bare Ge and bare B))", "what_changes": "the reaction", "about": "These values are gathered from the members' own records, and the series may have further members that aren't given here. A pair of members is compared in the methods that have both. The methods disagree on it if two put it in opposite orders, each by more than any stated margin, and it's otherwise too close to tell if one is within that margin. Signs are counted likewise. A percentage is null where the mean size is within the margin. Agreement between methods doesn't show that they're right.", "quantities": [{"quantity": "the barrier from the lowest earlier minimum on the surface to the saddle, in eV", "methods_and_checks": ["Plane-wave PAW DFT on slabs in the DFT code, with no zero-point terms. A learned potential proposed the structures, r²SCAN+rVV10 converged them, and any other method is a single point on those. This sort of step missed our check against measurements. Against 3 measured activation energies of hydrides' and HCl's sticking on Si(001) and Ge(001), with zero-point terms added and the lowest of our mechanisms for each, r²SCAN+rVV10 was off by 0.33 eV on average (98% of their mean size), and too low in each. On the same structures the error was 0.26 eV (77%) in HSE06-D3(BJ), 0.21 eV (62%) in rev-vdW-DF2, 0.19 eV (57%) in RPBE. An apparent activation energy of sticking is only a rough measure of the saddle's energy from the gas. RPBE has no dispersion term, so can put a state that dispersion binds, as it does a large adsorbed molecule, far too high. The methods' agreement is therefore also counted without it."], "members": [{"member": "AsH₃(g) → AsH₂* + H*", "note": "Its reaction energy is for the product in which AsH₂ goes to the Ge atom and H to the B atom, and its other values are for a path on which AsH₂ goes to the B atom and H to the Ge atom.", "r²SCAN+rVV10": 0.69, "HSE06-D3(BJ)": 0.76, "rev-vdW-DF2": 0.58, "RPBE": 0.6}, {"member": "BH₃(g) → BH₂* + H*", "note": "Only a later part of the step has a saddle."}, {"member": "GeH₄(g) → GeH₃* + H*", "note": "Its own record lists a doubt. Its reaction energy is for the product in which GeH₃ goes to the Ge atom and H to the B atom, and its other values are for a path on which GeH₃ goes to the B atom and H to the Ge atom. Its saddle is very loose, or another motion's.", "r²SCAN+rVV10": 0.21, "HSE06-D3(BJ)": 0.16, "rev-vdW-DF2": 0.18, "RPBE": 0.15}, {"member": "PH₃(g) → PH₂* + H*", "note": "Its reaction energy is for the product in which PH₂ goes to the Ge atom and H to the B atom, and its other values are for a path on which PH₂ goes to the B atom and H to the Ge atom.", "r²SCAN+rVV10": 0.93, "HSE06-D3(BJ)": 1.01, "rev-vdW-DF2": 0.84, "RPBE": 0.85}, {"member": "SiH₂Cl₂(g) → SiHCl₂* + H*", "note": "Its own record lists a doubt. Its path starts with one bond already parted, for which no saddle was located.", "r²SCAN+rVV10": 0.35, "HSE06-D3(BJ)": 0.34, "rev-vdW-DF2": 0.36, "RPBE": 0.45}, {"member": "SiH₃CH₃(g) → SiH₂CH₃* + H*", "note": "Its own record lists a doubt. Its path starts with one bond already parted, for which no saddle was located. Its saddle is very loose, or another motion's.", "r²SCAN+rVV10": 0.08, "HSE06-D3(BJ)": 0.15, "rev-vdW-DF2": 0.09, "RPBE": 0.09}, {"member": "SiH₄(g) → SiH₃* + H*", "note": "Its own record lists a doubt. Its path starts with one bond already parted, for which no saddle was located.", "r²SCAN+rVV10": 0.03, "HSE06-D3(BJ)": 0.07, "rev-vdW-DF2": 0.04, "RPBE": 0.04}, {"member": "Si₂H₆(g) → Si₂H₅* + H*", "note": "Its own record lists a doubt.", "r²SCAN+rVV10": 0.23, "HSE06-D3(BJ)": 0.21, "rev-vdW-DF2": 0.19, "RPBE": 0.04}], "agreement": {"margin": 0.03, "all methods but RPBE": {"on_each_member's_sign": {"agree": 6, "disagree": 0, "too_close_to_tell": 1}, "on_each_pair's_order": {"agree": 19, "disagree": 0, "too_close_to_tell": 2}}, "all methods": {"on_each_member's_sign": {"agree": 6, "disagree": 0, "too_close_to_tell": 1}, "on_each_pair's_order": {"agree": 17, "disagree": 2, "too_close_to_tell": 2}}, "HSE06-D3(BJ) against r²SCAN+rVV10": {"on_each_member's_sign": {"agree": 6, "disagree": 0, "too_close_to_tell": 1}, "on_each_pair's_order": {"agree": 19, "disagree": 0, "too_close_to_tell": 2}, "mean_difference": 0.0257, "mean_absolute_difference_as_percent_of_the_mean_size": 13.5, "mean_absolute_difference_in_changes_between_members_as_percent_of_their_mean_size": 16.0}, "rev-vdW-DF2 against r²SCAN+rVV10": {"on_each_member's_sign": {"agree": 6, "disagree": 0, "too_close_to_tell": 1}, "on_each_pair's_order": {"agree": 20, "disagree": 0, "too_close_to_tell": 1}, "mean_difference": -0.0343, "mean_absolute_difference_as_percent_of_the_mean_size": 11.9, "mean_absolute_difference_in_changes_between_members_as_percent_of_their_mean_size": 15.0}, "RPBE against r²SCAN+rVV10": {"on_each_member's_sign": {"agree": 6, "disagree": 0, "too_close_to_tell": 1}, "on_each_pair's_order": {"agree": 18, "disagree": 1, "too_close_to_tell": 2}, "mean_difference": -0.0429, "mean_absolute_difference_as_percent_of_the_mean_size": 21.4, "mean_absolute_difference_in_changes_between_members_as_percent_of_their_mean_size": 28.6}}}, {"quantity": "the largest rise on the whole way from the reactants to the products, any desorption included, in eV", "methods_and_checks": ["Plane-wave PAW DFT on slabs in the DFT code, with no zero-point terms. A learned potential proposed the structures, r²SCAN+rVV10 converged them, and any other method is a single point on those. This sort of step missed our check against measurements. Against 3 measured activation energies of hydrides' and HCl's sticking on Si(001) and Ge(001), with zero-point terms added and the lowest of our mechanisms for each, r²SCAN+rVV10 was off by 0.33 eV on average (98% of their mean size), and too low in each. On the same structures the error was 0.26 eV (77%) in HSE06-D3(BJ), 0.21 eV (62%) in rev-vdW-DF2, 0.19 eV (57%) in RPBE. An apparent activation energy of sticking is only a rough measure of the saddle's energy from the gas. RPBE has no dispersion term, so can put a state that dispersion binds, as it does a large adsorbed molecule, far too high. The methods' agreement is therefore also counted without it."], "members": [{"member": "AsH₃(g) → AsH₂* + H*", "note": "Its reaction energy is for the product in which AsH₂ goes to the Ge atom and H to the B atom, and its other values are for a path on which AsH₂ goes to the B atom and H to the Ge atom.", "r²SCAN+rVV10": 0.69, "HSE06-D3(BJ)": 0.76, "rev-vdW-DF2": 0.58, "RPBE": 0.6}, {"member": "BH₃(g) → BH₂* + H*", "note": "Only a later part of the step has a saddle."}, {"member": "GeH₄(g) → GeH₃* + H*", "note": "Its own record lists a doubt. Its reaction energy is for the product in which GeH₃ goes to the Ge atom and H to the B atom, and its other values are for a path on which GeH₃ goes to the B atom and H to the Ge atom. Its saddle is very loose, or another motion's.", "r²SCAN+rVV10": 0.21, "HSE06-D3(BJ)": 0.16, "rev-vdW-DF2": 0.18, "RPBE": 0.28}, {"member": "PH₃(g) → PH₂* + H*", "note": "Its reaction energy is for the product in which PH₂ goes to the Ge atom and H to the B atom, and its other values are for a path on which PH₂ goes to the B atom and H to the Ge atom.", "r²SCAN+rVV10": 0.93, "HSE06-D3(BJ)": 1.01, "rev-vdW-DF2": 0.84, "RPBE": 0.85}, {"member": "SiH₂Cl₂(g) → SiHCl₂* + H*", "note": "Its own record lists a doubt. Its path starts with one bond already parted, for which no saddle was located.", "r²SCAN+rVV10": 0.35, "HSE06-D3(BJ)": 0.34, "rev-vdW-DF2": 0.36, "RPBE": 0.45}, {"member": "SiH₃CH₃(g) → SiH₂CH₃* + H*", "note": "Its own record lists a doubt. Its path starts with one bond already parted, for which no saddle was located. Its saddle is very loose, or another motion's.", "r²SCAN+rVV10": 0.08, "HSE06-D3(BJ)": 0.15, "rev-vdW-DF2": 0.09, "RPBE": 0.09}, {"member": "SiH₄(g) → SiH₃* + H*", "note": "Its own record lists a doubt. Its path starts with one bond already parted, for which no saddle was located.", "r²SCAN+rVV10": 0.03, "HSE06-D3(BJ)": 0.07, "rev-vdW-DF2": 0.04, "RPBE": 0.04}, {"member": "Si₂H₆(g) → Si₂H₅* + H*", "note": "Its own record lists a doubt.", "r²SCAN+rVV10": 0.23, "HSE06-D3(BJ)": 0.21, "rev-vdW-DF2": 0.19, "RPBE": 0.45}], "agreement": {"margin": 0.03, "all methods but RPBE": {"on_each_member's_sign": {"agree": 6, "disagree": 0, "too_close_to_tell": 1}, "on_each_pair's_order": {"agree": 19, "disagree": 0, "too_close_to_tell": 2}}, "all methods": {"on_each_member's_sign": {"agree": 6, "disagree": 0, "too_close_to_tell": 1}, "on_each_pair's_order": {"agree": 18, "disagree": 0, "too_close_to_tell": 3}}, "HSE06-D3(BJ) against r²SCAN+rVV10": {"on_each_member's_sign": {"agree": 6, "disagree": 0, "too_close_to_tell": 1}, "on_each_pair's_order": {"agree": 19, "disagree": 0, "too_close_to_tell": 2}, "mean_difference": 0.0257, "mean_absolute_difference_as_percent_of_the_mean_size": 13.5, "mean_absolute_difference_in_changes_between_members_as_percent_of_their_mean_size": 16.0}, "rev-vdW-DF2 against r²SCAN+rVV10": {"on_each_member's_sign": {"agree": 6, "disagree": 0, "too_close_to_tell": 1}, "on_each_pair's_order": {"agree": 20, "disagree": 0, "too_close_to_tell": 1}, "mean_difference": -0.0343, "mean_absolute_difference_as_percent_of_the_mean_size": 11.9, "mean_absolute_difference_in_changes_between_members_as_percent_of_their_mean_size": 15.0}, "RPBE against r²SCAN+rVV10": {"on_each_member's_sign": {"agree": 6, "disagree": 0, "too_close_to_tell": 1}, "on_each_pair's_order": {"agree": 19, "disagree": 0, "too_close_to_tell": 2}, "mean_difference": 0.0343, "mean_absolute_difference_as_percent_of_the_mean_size": 23.0, "mean_absolute_difference_in_changes_between_members_as_percent_of_their_mean_size": 33.3}}}, {"quantity": "the saddle's energy from the gas, in eV", "methods_and_checks": ["Plane-wave PAW DFT on slabs in the DFT code, with no zero-point terms. A learned potential proposed the structures, r²SCAN+rVV10 converged them, and any other method is a single point on those. This sort of step missed our check against measurements. Against 3 measured activation energies of hydrides' and HCl's sticking on Si(001) and Ge(001), with zero-point terms added and the lowest of our mechanisms for each, r²SCAN+rVV10 was off by 0.33 eV on average (98% of their mean size), and too low in each. On the same structures the error was 0.26 eV (77%) in HSE06-D3(BJ), 0.21 eV (62%) in rev-vdW-DF2, 0.19 eV (57%) in RPBE. An apparent activation energy of sticking is only a rough measure of the saddle's energy from the gas. RPBE has no dispersion term, so can put a state that dispersion binds, as it does a large adsorbed molecule, far too high. The methods' agreement is therefore also counted without it."], "members": [{"member": "AsH₃(g) → AsH₂* + H*", "note": "Its reaction energy is for the product in which AsH₂ goes to the Ge atom and H to the B atom, and its other values are for a path on which AsH₂ goes to the B atom and H to the Ge atom.", "r²SCAN+rVV10": -0.21, "HSE06-D3(BJ)": -0.38, "rev-vdW-DF2": -0.11, "RPBE": 0.31}, {"member": "BH₃(g) → BH₂* + H*", "note": "Only a later part of the step has a saddle."}, {"member": "GeH₄(g) → GeH₃* + H*", "note": "Its own record lists a doubt. Its reaction energy is for the product in which GeH₃ goes to the Ge atom and H to the B atom, and its other values are for a path on which GeH₃ goes to the B atom and H to the Ge atom. Its saddle is very loose, or another motion's.", "r²SCAN+rVV10": -0.16, "HSE06-D3(BJ)": -0.31, "rev-vdW-DF2": -0.12, "RPBE": 0.28}, {"member": "PH₃(g) → PH₂* + H*", "note": "Its reaction energy is for the product in which PH₂ goes to the Ge atom and H to the B atom, and its other values are for a path on which PH₂ goes to the B atom and H to the Ge atom.", "r²SCAN+rVV10": -0.46, "HSE06-D3(BJ)": -0.57, "rev-vdW-DF2": -0.36, "RPBE": 0.07}, {"member": "SiH₂Cl₂(g) → SiHCl₂* + H*", "note": "Its own record lists a doubt. Its path starts with one bond already parted, for which no saddle was located.", "r²SCAN+rVV10": -0.45, "HSE06-D3(BJ)": -0.73, "rev-vdW-DF2": -0.36, "RPBE": 0.36}, {"member": "SiH₃CH₃(g) → SiH₂CH₃* + H*", "note": "Its own record lists a doubt. Its path starts with one bond already parted, for which no saddle was located. Its saddle is very loose, or another motion's.", "r²SCAN+rVV10": -0.58, "HSE06-D3(BJ)": -0.74, "rev-vdW-DF2": -0.45, "RPBE": 0.07}, {"member": "SiH₄(g) → SiH₃* + H*", "note": "Its own record lists a doubt. Its path starts with one bond already parted, for which no saddle was located.", "r²SCAN+rVV10": -0.53, "HSE06-D3(BJ)": -0.67, "rev-vdW-DF2": -0.41, "RPBE": 0.0}, {"member": "Si₂H₆(g) → Si₂H₅* + H*", "note": "Its own record lists a doubt.", "r²SCAN+rVV10": -0.3, "HSE06-D3(BJ)": -0.53, "rev-vdW-DF2": -0.22, "RPBE": 0.45}], "agreement": {"margin": 0.03, "all methods but RPBE": {"on_each_member's_sign": {"agree": 7, "disagree": 0}, "on_each_pair's_order": {"agree": 17, "disagree": 1, "too_close_to_tell": 3}}, "all methods": {"on_each_member's_sign": {"agree": 0, "disagree": 6, "too_close_to_tell": 1}, "on_each_pair's_order": {"agree": 11, "disagree": 7, "too_close_to_tell": 3}}, "HSE06-D3(BJ) against r²SCAN+rVV10": {"on_each_member's_sign": {"agree": 7, "disagree": 0}, "on_each_pair's_order": {"agree": 18, "disagree": 1, "too_close_to_tell": 2}, "mean_difference": -0.177, "mean_absolute_difference_as_percent_of_the_mean_size": 46.1, "mean_absolute_difference_in_changes_between_members_as_percent_of_their_mean_size": 34.5}, "rev-vdW-DF2 against r²SCAN+rVV10": {"on_each_member's_sign": {"agree": 7, "disagree": 0}, "on_each_pair's_order": {"agree": 19, "disagree": 0, "too_close_to_tell": 2}, "mean_difference": 0.0943, "mean_absolute_difference_as_percent_of_the_mean_size": 24.5, "mean_absolute_difference_in_changes_between_members_as_percent_of_their_mean_size": 17.5}, "RPBE against r²SCAN+rVV10": {"on_each_member's_sign": {"agree": 0, "disagree": 6, "too_close_to_tell": 1}, "on_each_pair's_order": {"agree": 13, "disagree": 5, "too_close_to_tell": 3}, "mean_difference": 0.604, "mean_absolute_difference_as_percent_of_the_mean_size": 157.2, "mean_absolute_difference_in_changes_between_members_as_percent_of_their_mean_size": 82.0}}}, {"quantity": "the adsorption energy, in eV", "methods_and_checks": ["Plane-wave PAW DFT on slabs in the DFT code, with no zero-point terms. A learned potential proposed the structures, r²SCAN+rVV10 converged them, and any other method is a single point on those. This sort of step missed our check against measurements. Against 3 measured activation energies of hydrides' and HCl's sticking on Si(001) and Ge(001), with zero-point terms added and the lowest of our mechanisms for each, r²SCAN+rVV10 was off by 0.33 eV on average (98% of their mean size), and too low in each. On the same structures the error was 0.26 eV (77%) in HSE06-D3(BJ), 0.21 eV (62%) in rev-vdW-DF2, 0.19 eV (57%) in RPBE. An apparent activation energy of sticking is only a rough measure of the saddle's energy from the gas. RPBE has no dispersion term, so can put a state that dispersion binds, as it does a large adsorbed molecule, far too high. The methods' agreement is therefore also counted without it."], "members": [{"member": "AsH₃(g) → AsH₂* + H*", "note": "Its reaction energy is for the product in which AsH₂ goes to the Ge atom and H to the B atom, and its other values are for a path on which AsH₂ goes to the B atom and H to the Ge atom.", "r²SCAN+rVV10": -0.9, "HSE06-D3(BJ)": -1.14, "rev-vdW-DF2": -0.7, "RPBE": -0.29}, {"member": "BH₃(g) → BH₂* + H*", "note": "Its own record lists a doubt. Its path starts with one bond already parted, for which no saddle was located. In its lowest product a fragment is also bonded to a further atom of the surface, and other members may have missed such a form. Its reaction energy is for the product in which BH₂ goes to the Ge atom and H to the B atom, and its other values are for a path on which BH₂ goes to the B atom and H to the Ge atom.", "r²SCAN+rVV10": -2.06, "HSE06-D3(BJ)": -2.12, "rev-vdW-DF2": -1.89, "RPBE": -1.58}, {"member": "GeH₄(g) → GeH₃* + H*", "note": "Its own record lists a doubt. Its reaction energy is for the product in which GeH₃ goes to the Ge atom and H to the B atom, and its other values are for a path on which GeH₃ goes to the B atom and H to the Ge atom.", "r²SCAN+rVV10": -0.38, "HSE06-D3(BJ)": -0.47, "rev-vdW-DF2": -0.3, "RPBE": 0.14}, {"member": "PH₃(g) → PH₂* + H*", "note": "Its reaction energy is for the product in which PH₂ goes to the Ge atom and H to the B atom, and its other values are for a path on which PH₂ goes to the B atom and H to the Ge atom.", "r²SCAN+rVV10": -1.39, "HSE06-D3(BJ)": -1.57, "rev-vdW-DF2": -1.19, "RPBE": -0.77}, {"member": "Si₂H₆(g) → Si₂H₅* + H*", "note": "Its own record lists a doubt.", "r²SCAN+rVV10": -0.53, "HSE06-D3(BJ)": -0.74, "rev-vdW-DF2": -0.41, "RPBE": 0.41}], "agreement": {"margin": 0.03, "all methods but RPBE": {"on_each_member's_sign": {"agree": 5, "disagree": 0}, "on_each_pair's_order": {"agree": 10, "disagree": 0}}, "all methods": {"on_each_member's_sign": {"agree": 3, "disagree": 2}, "on_each_pair's_order": {"agree": 9, "disagree": 1}}, "HSE06-D3(BJ) against r²SCAN+rVV10": {"on_each_member's_sign": {"agree": 5, "disagree": 0}, "on_each_pair's_order": {"agree": 10, "disagree": 0}, "mean_difference": -0.156, "mean_absolute_difference_as_percent_of_the_mean_size": 14.8, "mean_absolute_difference_in_changes_between_members_as_percent_of_their_mean_size": 11.4}, "rev-vdW-DF2 against r²SCAN+rVV10": {"on_each_member's_sign": {"agree": 5, "disagree": 0}, "on_each_pair's_order": {"agree": 10, "disagree": 0}, "mean_difference": 0.154, "mean_absolute_difference_as_percent_of_the_mean_size": 14.6, "mean_absolute_difference_in_changes_between_members_as_percent_of_their_mean_size": 7.6}, "RPBE against r²SCAN+rVV10": {"on_each_member's_sign": {"agree": 3, "disagree": 2}, "on_each_pair's_order": {"agree": 9, "disagree": 1}, "mean_difference": 0.634, "mean_absolute_difference_as_percent_of_the_mean_size": 60.3, "mean_absolute_difference_in_changes_between_members_as_percent_of_their_mean_size": 24.2}}}, {"quantity": "the reaction energy, in eV", "methods_and_checks": ["Plane-wave PAW DFT on slabs in the DFT code, with no zero-point terms. A learned potential proposed the structures, r²SCAN+rVV10 converged them, and any other method is a single point on those. This sort of step missed our check against measurements. Against 3 measured activation energies of hydrides' and HCl's sticking on Si(001) and Ge(001), with zero-point terms added and the lowest of our mechanisms for each, r²SCAN+rVV10 was off by 0.33 eV on average (98% of their mean size), and too low in each. On the same structures the error was 0.26 eV (77%) in HSE06-D3(BJ), 0.21 eV (62%) in rev-vdW-DF2, 0.19 eV (57%) in RPBE. An apparent activation energy of sticking is only a rough measure of the saddle's energy from the gas. RPBE has no dispersion term, so can put a state that dispersion binds, as it does a large adsorbed molecule, far too high. The methods' agreement is therefore also counted without it."], "members": [{"member": "AsH₃(g) → AsH₂* + H*", "note": "Its reaction energy is for the product in which AsH₂ goes to the Ge atom and H to the B atom, and its other values are for a path on which AsH₂ goes to the B atom and H to the Ge atom.", "r²SCAN+rVV10": -1.96, "HSE06-D3(BJ)": -2.12, "rev-vdW-DF2": -1.72, "RPBE": -1.35}, {"member": "BH₃(g) → BH₂* + H*", "note": "Its own record lists a doubt. In its lowest product a fragment is also bonded to a further atom of the surface, and other members may have missed such a form. Its reaction energy is for the product in which BH₂ goes to the Ge atom and H to the B atom, and its other values are for a path on which BH₂ goes to the B atom and H to the Ge atom.", "r²SCAN+rVV10": -1.73, "HSE06-D3(BJ)": -1.79, "rev-vdW-DF2": -1.64, "RPBE": -1.3}, {"member": "GeH₄(g) → GeH₃* + H*", "note": "Its own record lists a doubt. Its reaction energy is for the product in which GeH₃ goes to the Ge atom and H to the B atom, and its other values are for a path on which GeH₃ goes to the B atom and H to the Ge atom.", "r²SCAN+rVV10": -1.87, "HSE06-D3(BJ)": -2.04, "rev-vdW-DF2": -1.64, "RPBE": -1.27}, {"member": "PH₃(g) → PH₂* + H*", "note": "Its reaction energy is for the product in which PH₂ goes to the Ge atom and H to the B atom, and its other values are for a path on which PH₂ goes to the B atom and H to the Ge atom.", "r²SCAN+rVV10": -1.79, "HSE06-D3(BJ)": -1.92, "rev-vdW-DF2": -1.54, "RPBE": -1.19}, {"member": "SiH₂Cl₂(g) → SiHCl₂* + H*", "note": "Its own record lists a doubt.", "r²SCAN+rVV10": -2.07, "HSE06-D3(BJ)": -2.33, "rev-vdW-DF2": -1.81, "RPBE": -1.06}, {"member": "SiH₃CH₃(g) → SiH₂CH₃* + H*", "note": "Its own record lists a doubt.", "r²SCAN+rVV10": -1.76, "HSE06-D3(BJ)": -1.94, "rev-vdW-DF2": -1.51, "RPBE": -1.08}, {"member": "SiH₄(g) → SiH₃* + H*", "note": "Its own record lists a doubt.", "r²SCAN+rVV10": -1.73, "HSE06-D3(BJ)": -1.89, "rev-vdW-DF2": -1.49, "RPBE": -1.15}, {"member": "Si₂H₆(g) → Si₂H₅* + H*", "note": "Its own record lists a doubt.", "r²SCAN+rVV10": -1.88, "HSE06-D3(BJ)": -2.13, "rev-vdW-DF2": -1.62, "RPBE": -0.96}], "agreement": {"margin": 0.03, "all methods but RPBE": {"on_each_member's_sign": {"agree": 8, "disagree": 0}, "on_each_pair's_order": {"agree": 18, "disagree": 3, "too_close_to_tell": 7}}, "all methods": {"on_each_member's_sign": {"agree": 8, "disagree": 0}, "on_each_pair's_order": {"agree": 9, "disagree": 14, "too_close_to_tell": 5}}, "HSE06-D3(BJ) against r²SCAN+rVV10": {"on_each_member's_sign": {"agree": 8, "disagree": 0}, "on_each_pair's_order": {"agree": 21, "disagree": 0, "too_close_to_tell": 7}, "mean_difference": -0.171, "mean_absolute_difference_as_percent_of_the_mean_size": 9.3, "mean_absolute_difference_in_changes_between_members_as_percent_of_their_mean_size": 52.1}, "rev-vdW-DF2 against r²SCAN+rVV10": {"on_each_member's_sign": {"agree": 8, "disagree": 0}, "on_each_pair's_order": {"agree": 20, "disagree": 1, "too_close_to_tell": 7}, "mean_difference": 0.227, "mean_absolute_difference_as_percent_of_the_mean_size": 12.3, "mean_absolute_difference_in_changes_between_members_as_percent_of_their_mean_size": 34.8}, "RPBE against r²SCAN+rVV10": {"on_each_member's_sign": {"agree": 8, "disagree": 0}, "on_each_pair's_order": {"agree": 11, "disagree": 10, "too_close_to_tell": 7}, "mean_difference": 0.679, "mean_absolute_difference_as_percent_of_the_mean_size": 36.7, "mean_absolute_difference_in_changes_between_members_as_percent_of_their_mean_size": 151.4}}}]}